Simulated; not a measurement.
{"formula": "SrP3", "space_group": "C2/m", "property": "phonon spectrum", "method": {"name": "harmonic phonons by finite displacements in r²SCAN", "program": "The DFT code for the forces and phonopy 4.13 for the interpolation, with our own scripts for the force constants and sums", "known_error": "In our tests of r²SCAN on insulators without moments, the highest optical frequency at Γ, without any longitudinal shift, was typically 1.3% from the measured one (91 crystals) and the entropy at 298 K 1.2% (62), with nine in ten within about 6 and 4%, but one soft polar mode was 30% too low."}, "notes": ["The force constants are from frozen waves at 6 distinct wavevectors, on a superlattice that is at least 13 Å across.", "The LO–TO splitting is from Born charges and ε∞ found by perturbation theory with r²SCAN.", "The sums over the modes are given whether or not the crystal survives to each temperature, and leave out anharmonicity and thermal expansion.", "An instability between the calculated wavevectors could be missed, as could a weak one to a uniform strain.", "The Debye temperature is that of a Debye spectrum with the same mean frequency, and can lie far from the usual one, which rests on the sound waves.", "The dispersion's lines are in the reciprocal axes of the conventional cell, and run from Γ up to the wave that doubles the primitive cell. A point with * is interpolated, which is least sure for the lowest branches, and can make a real mode imaginary. At ζ = 0 the longitudinal modes have their shift for that direction.", "Wavevectors q are in the reciprocal axes of the conventional cell."], "values": {"has_imaginary_modes": false, "highest_frequency_cm-1": 463, "optical_frequencies_at_gamma_cm-1": [68, 79, 87, 90, 95, 96, 104, 105, 109, 111, 120, 125, 129, 132, 148, 152, 168, 168, 190, 198, 201, 214, 215, 215, 235, 237, 241, 251, 254, 290, 328, 362, 379, 396, 405, 405, 421, 427, 429, 431, 435, 438, 440, 446, 459], "frequencies_at_zone_boundary_cm-1": {"q = (0, 0, 1/2)": [46, 47, 55, 56, 76, 88, 93, 94, 96, 97, 104, 109, 114, 122, 125, 134, 137, 143, 148, 160, 174, 185, 194, 204, 208, 215, 233, 238, 241, 243, 250, 263, 283, 332, 366, 369, 396, 407, 417, 420, 422, 429, 430, 437, 439, 441, 445, 458], "q = (1, 0, 1/2)": [48, 76, 78, 82, 88, 91, 93, 94, 95, 102, 110, 112, 113, 126, 127, 132, 135, 140, 146, 157, 158, 194, 196, 197, 214, 215, 216, 239, 242, 242, 255, 255, 289, 330, 357, 379, 395, 403, 408, 417, 426, 429, 432, 435, 438, 443, 445, 459], "q = (1/2, 1/2, 0)": [55, 67, 69, 73, 78, 85, 87, 95, 95, 108, 112, 120, 120, 121, 130, 132, 143, 145, 146, 169, 175, 192, 193, 204, 205, 211, 224, 228, 244, 247, 252, 267, 272, 324, 361, 362, 389, 401, 406, 418, 425, 431, 432, 441, 441, 444, 446, 463], "q = (1, 0, 0)": [58, 63, 64, 71, 80, 82, 89, 97, 101, 101, 103, 106, 122, 125, 134, 134, 136, 143, 148, 154, 179, 181, 197, 199, 204, 214, 222, 237, 241, 246, 252, 261, 279, 332, 363, 371, 396, 404, 413, 418, 421, 427, 431, 435, 439, 444, 446, 458], "q = (1/2, 1/2, 1/2)": [68, 75, 75, 79, 80, 90, 90, 91, 96, 105, 106, 109, 116, 126, 128, 134, 139, 140, 149, 171, 180, 194, 195, 204, 205, 208, 226, 226, 245, 248, 251, 266, 275, 324, 358, 364, 388, 404, 406, 418, 426, 430, 432, 440, 441, 446, 446, 463]}, "dispersion_cm-1": {"(ζ, 0, 0)": {"ζ = 0": [0, 0, 0, 68, 79, 87, 90, 95, 96, 104, 106, 109, 111, 120, 126, 129, 141, 152, 157, 168, 169, 190, 199, 201, 214, 215, 216, 235, 237, 241, 252, 254, 290, 328, 362, 379, 396, 405, 405, 421, 427, 429, 431, 436, 438, 440, 446, 459], "ζ = 1/2*": [38, 43, 66, 74, 79, 83, 89, 94, 95, 96, 98, 109, 113, 118, 134, 135, 143, 148, 151, 163, 170, 187, 199, 202, 205, 215, 222, 235, 239, 244, 251, 259, 284, 330, 362, 375, 395, 404, 409, 420, 425, 428, 431, 435, 438, 443, 445, 459], "ζ = 1": [58, 63, 64, 71, 80, 82, 89, 97, 101, 101, 103, 106, 122, 125, 134, 134, 136, 143, 148, 154, 179, 181, 197, 199, 204, 214, 222, 237, 241, 246, 252, 261, 279, 332, 363, 371, 396, 404, 413, 418, 421, 427, 431, 435, 439, 444, 446, 458]}, "(0, ζ, 0)": {"ζ = 0": [0, 0, 0, 68, 79, 87, 90, 95, 103, 105, 106, 109, 111, 120, 125, 132, 140, 148, 152, 168, 171, 190, 198, 207, 214, 215, 215, 235, 237, 241, 251, 254, 290, 328, 362, 379, 396, 405, 405, 421, 427, 429, 435, 438, 440, 442, 446, 459], "ζ = 1/2*": [43, 68, 71, 76, 82, 84, 91, 96, 98, 108, 108, 118, 119, 122, 126, 127, 143, 145, 151, 165, 181, 191, 194, 205, 207, 208, 226, 226, 244, 247, 253, 265, 275, 324, 362, 362, 389, 401, 406, 419, 426, 429, 433, 441, 442, 443, 447, 463], "ζ = 1": [58, 63, 64, 71, 80, 82, 89, 97, 101, 101, 103, 106, 122, 125, 134, 134, 136, 143, 148, 154, 179, 181, 197, 199, 204, 214, 222, 237, 241, 246, 252, 261, 279, 332, 363, 371, 396, 404, 413, 418, 421, 427, 431, 435, 439, 444, 446, 458]}, "(0, 0, ζ)": {"ζ = 0": [0, 0, 0, 68, 79, 87, 90, 95, 96, 104, 109, 109, 111, 120, 126, 129, 133, 152, 158, 168, 169, 190, 201, 208, 214, 215, 220, 235, 237, 241, 254, 256, 290, 328, 362, 379, 396, 405, 407, 421, 427, 429, 431, 435, 438, 440, 446, 459], "ζ = 1/4*": [26, 31, 54, 59, 71, 85, 92, 93, 97, 98, 100, 113, 117, 123, 129, 133, 133, 152, 155, 156, 171, 187, 198, 207, 211, 212, 229, 237, 237, 243, 252, 259, 287, 330, 363, 375, 396, 406, 411, 422, 425, 429, 431, 436, 438, 440, 445, 458], "ζ = 1/2": [46, 47, 55, 56, 76, 88, 93, 94, 96, 97, 104, 109, 114, 122, 125, 134, 137, 143, 148, 160, 174, 185, 194, 204, 208, 215, 233, 238, 241, 243, 250, 263, 283, 332, 366, 369, 396, 407, 417, 420, 422, 429, 430, 437, 439, 441, 445, 458]}}, "density_of_states": {"bin_width_cm-1": 25, "percent_of_modes": [0, 1, 5, 12, 10, 9, 4, 6, 8, 7, 4, 2, 1, 2, 4, 2, 7, 13, 2]}, "mean_frequency_cm-1": 234, "mean_frequency_by_element_cm-1": {"Sr": 106, "P": 276}, "debye_temperature_of_the_mean_frequency_K": 449, "widest_gap_cm-1": 33, "branch_groups": [{"branches": 33, "range_cm-1": [0, 290], "kinetic_energy_percent": {"P": 64, "Sr": 36}}, {"branches": 1, "range_cm-1": [323, 332], "kinetic_energy_percent": {"P": 99}}, {"branches": 2, "range_cm-1": [356, 379], "kinetic_energy_percent": {"P": 100}}, {"branches": 11, "range_cm-1": [387, 447], "kinetic_energy_percent": {"P": 100}}, {"branches": 1, "range_cm-1": [457, 463], "kinetic_energy_percent": {"P": 100}}], "zero_point_energy_meV_per_atom": 43.5, "vibrational_free_energy_meV_per_atom": {"50 K": 43, "100 K": 40, "200 K": 25, "298 K": 0, "600 K": -116, "1000 K": -328}, "vibrational_entropy_J_per_K_mol_atoms": {"50 K": 2.8, "100 K": 8.9, "200 K": 20.0, "298 K": 28.2, "600 K": 44.5, "1000 K": 56.9}, "isochoric_heat_capacity_J_per_K_mol_atoms": {"50 K": 5.7, "100 K": 12.3, "200 K": 19.2, "298 K": 21.9, "600 K": 24.1, "1000 K": 24.6}, "isochoric_specific_heat_at_298_K_J_per_g_K": 0.486, "mean_on_site_force_constant_N_per_m": {"Sr": 67, "P": 169}, "rms_displacement_along_one_axis_at_298_K_Å": {"Sr": 0.106, "P": 0.097}, "rms_displacement_along_one_axis_at_0_K_Å": {"Sr": 0.045, "P": 0.052}, "rms_displacement_by_axis_at_298_K_Å": {"Sr": {"a": 0.105, "b": 0.112, "c": 0.105}, "P": {"a": 0.101, "b": 0.091, "c": 0.1}}}, "structure": {"cell": {"a": 11.533, "b": 7.442, "c": 8.612, "beta": 103.82}, "sites": [["Sr", "4i", 0.0423, 0, 0.2401], ["Sr", "4i", 0.2933, 0, 0.7234], ["P", "4i", 0.3275, 0, 0.3396], ["P", "4i", 0.4154, 0, 0.1338], ["P", "8j", 0.0976, 0.263, 0.5235], ["P", "8j", 0.1513, 0.2476, 0.987]], "relaxed_in": "r²SCAN", "starting_structure": "a calculated one from the Materials Project"}, "ground_state": {"method": "r²SCAN", "program": "dft", "energy_above_hull_meV_per_atom": 0, "magnetic_order": "none"}, "notes_on_the_results": {"notes": ["The optical frequencies at Γ are without the shift of the longitudinal modes, which takes none above the highest.", "The zone's boundary is listed only where a wave doubles the cell. The softest mode there has 62% of its kinetic energy on Sr and 38% on P.", "The remaining notes are on the crystal's structure and ground state.", "At its size, the gap in r²SCAN is typically 20 to 40% too narrow, by our tests, and can be under half the real one."]}, "run_times": {"this_property": ["r²SCAN single point, 119 runs: from 13 s (16 atoms, 144 k-points) to 92 s (32 atoms, 72 k-points) on 16 vCPUs, summing to 74 min.", "r²SCAN DFPT permittivity and Born charges with their ground state (16 atoms, 128 k-points, further k-points of its own for the field's response): 4.1 min on 16 vCPUs (AMD EPYC).", "phonopy, phonon spectrum and thermal properties from given force constants (16 atoms): 5 s on 4 vCPUs (AMD EPYC).", "phonopy, phonon density of states from given force constants (16 atoms): 3 s on 4 vCPUs (AMD EPYC).", "phonopy, phonon dispersion from given force constants (16 atoms): 3 s on 4 vCPUs (AMD EPYC).", "Together these used 21 vCPU-hours."]}}